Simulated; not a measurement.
{"formula": "YMoN2", "space_group": "Pnma", "property": "plasma frequency and Fermi velocity", "method": {"name": "r²SCAN", "program": "The DFT code and BoltzTraP2 26.3.1", "known_error": "In our tests on 28 metals, its plasma frequencies missed the measured ones by 13% in the median and were mostly too high, most of all in the magnets Fe and FeSn, at 1.7 and 2.6 times the measured."}, "notes": ["BoltzTraP2 interpolated the bands from 1260 irreducible k-points. The sums over the Fermi surface are at 300 K, without spin–orbit coupling. The plasma frequency is Drude's, unscreened. All electrons are taken to have one mean free path λ, which isn't calculated. Correlations that make electrons heavier are left out."], "values": {"plasma_frequency_eV": 1.93, "rms_fermi_velocity_1e5_m_per_s": 4.87, "resistivity_times_mean_free_path_1e-16_ohm_m2": 68.1, "lowest_plasma_frequency_eV": 1.65, "highest_plasma_frequency_eV": 2.34, "resistivity_times_mean_free_path_along_best_axis_1e-16_ohm_m2": 48.5, "resistivity_times_mean_free_path_along_worst_axis_1e-16_ohm_m2": 86.9}, "structure": {"cell": {"a": 5.705, "b": 3.189, "c": 10.548}, "sites": [["Y", "4c", 0.0777, 0.25, 0.1468], ["Mo", "4c", 0.4364, 0.25, 0.9083], ["N", "4c", 0.1649, 0.25, 0.7496], ["N", "4c", 0.2589, 0.25, 0.4928]], "relaxed_in": "r²SCAN", "starting_structure": "a calculated one from the Alexandria database"}, "ground_state": {"method": "r²SCAN", "program": "dft", "energy_above_hull_meV_per_atom": 0, "magnetic_order": "none"}, "notes_on_the_results": {"notes": ["The plasma frequency is 2.34 eV along b, 1.71 along c and 1.65 along a, with a root mean square of 1.93.", "The resistivity times λ is 48.5 × 10⁻¹⁶ Ω m² along b, 84.0 along c and 86.9 along a, with a harmonic mean of 68.1."]}, "run_times": {"this_property": ["r²SCAN single point with band energies, 7 runs (16 atoms, 240 k-points): from 9 s (bands at 84 k-points) to 31 s (bands at 1,260 k-points) on 16 vCPUs (AMD EPYC), summing to 1.9 min.", "BoltzTraP2, band interpolation and Boltzmann transport, 4 runs (16 atoms): from 2 s (3 bands, 84 irreducible k-points) to 9 s (4 bands, 1,260 irreducible k-points) on 4 vCPUs (AMD EPYC), summing to 17 s.", "Together these used 32 vCPU-minutes."]}}